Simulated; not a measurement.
{"formula": "Cs4PtAs2", "space_group": "R-3m", "property": "relaxed structure and formation energy", "method": {"name": "r²SCAN+rVV10", "program": "dft"}, "notes": ["A learned potential took the relaxation's first steps, and DFT finished it. No distortion of lower symmetry was looked for, except any that an order of spins or orbitals brings, so the crystal may be unstable against one.", "The values with spin–orbit coupling rest on a further run, with no atom moved and the spins started along c. All the others leave it out.", "The hull is built from a list of measured and predicted phases of these elements, in the same method. Most of those were relaxed by a learned potential and then loosely by DFT, which in a few left the potential's cell as it was.", "In our tests the cohesive energies of 22 transition metals missed by 0.4 eV per atom on average, and a compound carries its elements' errors in proportion.", "A label such as Cs1 counts that element's sites, in the structure's order.", "The formation energy is relative to bcc Cs, fcc Pt and grey As.", "Our list of phases has no other structure of this formula, so none was compared.", "Its gap is called direct or indirect in the zone of the magnetic cell, which is twice as large as the crystal's primitive cell and folds its bands.", "Without a U, the gap in r²SCAN+rVV10 of a compound with moments on an open d shell can be several times too narrow.", "With spin–orbit coupling a gap in r²SCAN+rVV10 is usually too narrow, so it needn't be nearer the real one than the gap without.", "The magnetic orders were compared without spin–orbit coupling, which is strong on Pt, and can change which is lowest.", "r²SCAN+rVV10 can choose the wrong magnetic order, or give one to a crystal that really has none."], "caution": "Some of these results are doubtful; see the notes after them.", "values": {"formation_energy_eV_per_atom": -0.536, "energy_above_hull_meV_per_atom": 4, "cohesive_energy_eV_per_atom": 2.73, "band_gap_eV": 0.47, "gap_is_direct": false, "least_direct_gap_eV": 0.54, "density_g_per_cm3": 4.79, "volume_Å3_per_atom": 43.4, "magnetic_order": "antiferromagnetic", "kind_of_order_is_decided_in_this_method": true, "net_moment_μB_per_formula_unit": 0.0, "formation_energy_with_spin_orbit_eV_per_atom": -0.529, "band_gap_with_spin_orbit_eV": 0.35, "dimensions_of_bonding": 3, "is_polar": false, "nearest_neighbours_Å": {"Pt–As": 2.35, "Cs–As": 3.64, "Cs–Pt": 3.65}, "neighbours": {"Cs1": "4 As (1 at 3.64 and 3 at 3.69 Å) and 7 Cs (3 at 4.30, 3 at 4.33 and 1 at 4.44 Å) [CsAs₄ tetrahedron]", "Cs2": "3 Pt at 3.65 Å, 3 As at 3.77 Å and 7 Cs (3 at 4.03, 3 at 4.30 and 1 at 4.44 Å)", "Pt": "2 As at 2.35 Å (180° apart) and 6 Cs at 3.65 Å", "As": "1 Pt at 2.35 Å and 7 Cs (1 at 3.64, 3 at 3.69 and 3 at 3.77 Å) [AsPtCs₇ cube]"}, "lowest_mixture_of_other_formulas": [{"formula": "Cs5PtAs2", "space_group": "P6_3/mmc", "share_of_atoms": 0.762, "formation_energy_eV_per_atom": -0.507, "structure_is_by_analogy": true}, {"formula": "Cs2PtAs2", "space_group": "Cmcm", "share_of_atoms": 0.238, "formation_energy_eV_per_atom": -0.65, "structure_is_from": "the Materials Project"}], "energy_above_that_mixture_meV_per_atom": 4}, "structure": {"cell": {"a": 6.095, "c": 28.328}, "sites": [["Cs", "6c", 0, 0, 0.2112], ["Cs", "6c", 0, 0, 0.368], ["Pt", "3a", 0, 0, 0], ["As", "6c", 0, 0, 0.0828]], "relaxed_in": "r²SCAN+rVV10", "before_relaxation": {"source": "a calculated one from the Open Quantum Materials Database", "space_group": "R-3m", "cell": {"a": 6.197, "c": 28.921}, "sites": [["Cs", "6c", 0, 0, 0.2099], ["Cs", "6c", 0, 0, 0.3699], ["Pt", "3a", 0, 0, 0], ["As", "6c", 0, 0, 0.082]]}}, "notes_on_the_results": {"notes": ["The relaxed crystal is itself among the listed phases, one from OQMD.", "A non-collinear magnetic order, of which none was calculated, is likely to be lower."], "on_the_method": {"known_error": "On compounds with a large volume per atom in our tests, it missed measured formation enthalpies by 0.06 eV per atom and volumes by 1.7% on average. Its competing phases and elements may have used any of our builds. Put on one zero, their energies agreed within 0.13 meV per atom in nine of ten, but about one magnetic run in fifty ended in another state."}}, "run_times": {"relaxation_and_ground_state": ["The learned potential PET-MAD, first guess at the structure, which DFT may not use (7 atoms): 18 s on 4 vCPUs (Intel Xeon).", "r²SCAN+rVV10 single point, 6 runs (7 atoms): from 10 s (64 k-points, light settings) to 24 s (128 k-points, spin-polarised, light settings) on 4 vCPUs (Intel Xeon), summing to 1.8 min.", "r²SCAN+rVV10 single point, 3 runs (14 atoms, spin-polarised, light settings): from 8 s (32 k-points) to 18 s (64 k-points) on 16 vCPUs (Intel Xeon), summing to 38 s.", "r²SCAN+rVV10 relaxation, 3 runs (7 atoms, spin-polarised): from 17 s (64 k-points, 6 steps) to 34 s (200 k-points, 2 steps) on 4 vCPUs, summing to 79 s.", "r²SCAN+rVV10 relaxation (14 atoms, 100 k-points, spin-polarised, 4 steps): 30 s on 16 vCPUs (Intel Xeon).", "r²SCAN+rVV10 single point with band energies, 4 runs (14 atoms, spin-polarised): from 13 s (100 k-points, bands at 28 k-points) to 85 s (100 k-points, bands at 97 k-points) on 16 vCPUs, summing to 2.4 min.", "r²SCAN+rVV10+SOC single point with band energies, 2 runs (14 atoms, 24 k-points): 64 s (bands at 12 k-points) and 92 s (with a search for the band edges over many further k-points) on 16 vCPUs (Intel Xeon).", "Together these used 1.9 vCPU-hours."]}}